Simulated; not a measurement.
{"series": "Knocking Ti, kicked with any ligands of its own, off bare TiN(100), along the normal, after a modification (N replaced by 3 Cl)", "what_changes": "the coverage, and with it the site", "about": "These values are gathered from the members' own records, and the series may have further members that aren't given here. A pair of members is compared in the methods that have both. The methods disagree on it if two put it in opposite orders, each by more than any stated margin, and it's otherwise too close to tell if one is within that margin. Signs are counted likewise. A percentage is null where the mean size is within the margin. Agreement between methods doesn't show that they're right.", "quantities": [{"quantity": "the least kick that takes it off, in eV", "methods_and_checks": ["Molecular dynamics in r²SCAN in VASP, on few k-points, with each threshold found to within 3%. Where surfaces are compared, each has one site, chosen for its few bonds to the host, and beside a foreign atom if any is. It needn't be the easiest site. A group's atoms all get the same velocity, and the threshold for a recoil of just one of them could be quite different. A sample was searched again in other functionals. Three thresholds in r²SCAN were checked against electron-beam damage. A threshold's largest part is the energy to free an atom, which was checked by 24 elements' cohesive energies, without zero-point or spin–orbit terms. In r²SCAN those are a mean of 0.36 eV (6%) off, and the differences between elements 0.51 eV (25%), of which 94% have the right sign. The three thresholds meet the marks that were set beforehand, and those differences miss theirs, of 20%. Neither check has a surface of this sort, so it's unchecked."], "members": [{"member": "none: Ti from atom 48, with 5 bonds to N", "r²SCAN": 9.03}, {"member": "1 in the cell, or 1.4 per nm²: Ti from atom 48, with 5 bonds to Cl and N", "note": "TiCl₂ leaves. It probably has to squeeze past another atom.", "r²SCAN": 8.93}, {"member": "2 in the cell, or 2.8 per nm²: Ti from atom 52, with 5 bonds to Cl and N", "r²SCAN": 9.52}, {"member": "4 in the cell, or 5.6 per nm²: TiCl₃ from atom 49, with 2 bonds to Cl", "note": "TiCl₄ leaves. Its own record lists doubts.", "r²SCAN": 0.749}]}, {"quantity": "the frozen removal energy, in eV", "methods_and_checks": ["In VASP, on few k-points. The energy to take the kicked atoms far away with every atom frozen, theirs and the slab's, as single points on the r²SCAN structure. The slab and the free atoms are each neutral, and each the lowest that a few starting spins led to. The other methods start from r²SCAN's electronic states, and only rVV10 has long-range dispersion. Nothing relaxes, so it's more than a desorption energy. It can't be measured."], "members": [{"member": "none: Ti from atom 48, with 5 bonds to N", "r²SCAN": 9.31, "r²SCAN+rVV10": 9.62, "PBEsol": 10.83, "RPBE": 8.89}, {"member": "1 in the cell, or 1.4 per nm²: Ti from atom 48, with 5 bonds to Cl and N", "r²SCAN": 8.63, "r²SCAN+rVV10": 8.96, "PBEsol": 10.12, "RPBE": 8.2}, {"member": "2 in the cell, or 2.8 per nm²: Ti from atom 52, with 5 bonds to Cl and N", "r²SCAN": 9.83, "r²SCAN+rVV10": 10.07, "PBEsol": 11.09, "RPBE": 9.35}, {"member": "4 in the cell, or 5.6 per nm²: TiCl₃ from atom 49, with 2 bonds to Cl", "note": "Its own record lists doubts.", "r²SCAN": 2.8, "r²SCAN+rVV10": 3.17, "PBEsol": 3.01, "RPBE": 2.15}], "agreement": {"margin": 0.1, "all methods": {"on_each_member's_sign": {"agree": 4, "disagree": 0}, "on_each_pair's_order": {"agree": 6, "disagree": 0}}, "r²SCAN+rVV10 against r²SCAN": {"on_each_member's_sign": {"agree": 4, "disagree": 0}, "on_each_pair's_order": {"agree": 6, "disagree": 0}, "mean_difference": 0.312, "mean_absolute_difference_as_percent_of_the_mean_size": 4.1, "mean_absolute_difference_in_changes_between_members_as_percent_of_their_mean_size": 1.9}, "PBEsol against r²SCAN": {"on_each_member's_sign": {"agree": 4, "disagree": 0}, "on_each_pair's_order": {"agree": 6, "disagree": 0}, "mean_difference": 1.12, "mean_absolute_difference_as_percent_of_the_mean_size": 14.7, "mean_absolute_difference_in_changes_between_members_as_percent_of_their_mean_size": 19.1}, "RPBE against r²SCAN": {"on_each_member's_sign": {"agree": 4, "disagree": 0}, "on_each_pair's_order": {"agree": 6, "disagree": 0}, "mean_difference": -0.495, "mean_absolute_difference_as_percent_of_the_mean_size": 6.5, "mean_absolute_difference_in_changes_between_members_as_percent_of_their_mean_size": 3.4}}}]}